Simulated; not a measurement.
{"formula": "CsSrMnCl6", "space_group": "C2", "property": "magnetic ground state among collinear orders", "method": {"name": "r²SCAN+U+rVV10 (U = 1.7 eV on Mn)", "program": "dft", "known_error": "On oxides and halides with a U in our tests, it told rightly whether a magnet has a net moment or is an antiferromagnet in 158 of 184, missed measured ordered moments by 0.3 μB on average, and gave an order to 10 of 11 that really have none. Its competing phases and elements may have used any of our builds. Put on one zero, their energies agreed within 0.13 meV per atom in nine of ten, but about one magnetic run in fifty ended in another state."}, "notes": ["The moments are spins alone, and a site's is that within a sphere whose radius is about 0.4 of its atom's shortest bond.", "A label such as Cl1 counts that element's sites, in the structure's order.", "In our tests on five chlorides and bromides, the gap in r²SCAN with a U was up to 1.5 eV too narrow."], "caution": "Some of these results are doubtful; see the notes after them.", "values": {"magnetic_order": "ferromagnetic", "kind_of_order_is_decided_in_this_method": false, "net_moment_μB_per_formula_unit": 4.0, "magnetisation_T": 0.15, "site_moments_μB": {"Mn": 3.77, "Cl1": -0.04, "Cl2": -0.04, "Cl3": 0.04}, "list_of_orders": [{"order": "parallel spins", "energy_meV_per_magnetic_atom": 0}, {"order": "spins opposed in half of the Mn–Mn pairs at 6.64 Å and all at 7.53 Å", "energy_meV_per_magnetic_atom": 0.0}, {"order": "spins opposed in half of the Mn–Mn pairs at 6.64 Å and none at 7.53 Å", "energy_meV_per_magnetic_atom": 0.1}, {"order": "spins opposed in none of the Mn–Mn pairs at 6.64 Å and all at 7.53 Å", "energy_meV_per_magnetic_atom": 0.1}, {"order": "spins opposed in all of the Mn–Mn pairs at 6.64 Å and all at 7.53 Å", "energy_meV_per_magnetic_atom": 0.2}]}, "structure": {"cell": {"a": 7.315, "b": 11.084, "c": 7.533, "beta": 94.32}, "sites": [["Cs", "2a", 0, 0, 0], ["Sr", "2b", 0, 0.6809, 0.5], ["Mn", "2b", 0, 0.3162, 0.5], ["Cl", "4c", 0.1537, 0.4627, 0.6702], ["Cl", "4c", 0.1592, 0.1707, 0.6699], ["Cl", "4c", 0.2457, 0.8105, 0.7326]], "relaxed_in": "r²SCAN+U+rVV10 (U = 1.7 eV on Mn)", "starting_structure": "a calculated one from the Alexandria database"}, "ground_state": {"method": "r²SCAN+U+rVV10", "program": "dft", "energy_above_hull_meV_per_atom": 105}, "notes_on_the_results": {"notes": ["By their coarse meshes of k-points, the list's energies can be several meV off.", "The lowest orders that were compared lie within 1 meV per magnetic atom of each other, so in this method the crystal would order only below about 10 K, if at all, unless other pairs of spins couple more strongly.", "The magnetic order is undecided, since the lowest states are too close to rank with confidence. One of them has opposed spins and no net moment, and the values are for another.", "This is the lowest state found from six collinear starts. The list's distances and energies, per Mn, are from rougher runs with fewer k-points, on the structure relaxed from parallel spins. With the full k-points, and relaxed only where that promised a gain, the best other state lies within 0.1 meV per Mn of it. In the rougher runs, an opposed order at +0.1 meV per Mn has a gap in r²SCAN+U+rVV10 that is 0.06 eV wider than parallel spins'. The list leaves out further states, from +0.3 up.", "The electrons with a U may settle in several states, and this is the lowest that a search found in this cell."]}}